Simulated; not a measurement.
{"material": "amorphous Sb₁₁Ge₁₀Se₇₉", "nominal_atomic_percent": {"Ge": 10.0, "Sb": 11.0, "Se": 79.0}, "how_its_cells_were_made": "A learned potential (a NEP) cooled 6 melts of about 100 atoms (starting temperature 1200 K) at 0.7 K/ps, under 0.3 GPa, and another, PET-MAD, annealed them. VASP, in r²SCAN+rVV10 without spin, then relaxed each glass's atoms and volume at 0 K. The melts were cooled under a load, which was chosen to bring six trial glasses near their measured densities. So fast a quench leaves more disorder than a real glass has, and the composition may really crystallise or unmix.", "cells": 6, "density": {"method": "The volume that VASP's r²SCAN+rVV10 gave after the learned potential's quench.", "known_error": "It was about 4% under the measured density in 32 chalcogenide glasses and films.", "g_per_cm3": 4.47}, "thermal_conductivity": {"method": "Calculated by the harmonic theory of Allen and Feldman, in r²SCAN+rVV10 without spin, by our plane-wave PAW DFT code. That relaxed each cell's atoms again at its volume, to 0.003 eV/Å, and found its force constants by perturbation theory, at 300 eV and Γ. They were interpolated to 4×4×4 wavevectors, with the long-ranged forces of the Born charges. Those forces are left out in cells 2 and 4, where the filled and empty levels at that k-point, which may be a defect's, lie within 0.5 eV, and the levels there are smeared by 0.05 eV. A mode's diffusivity sums its couplings to the others by the heat flux, and we gave that sum's delta function a Gaussian's standard deviation of 0.34 to 0.36 meV, which is four spacings of the lower half of the modes. The modes have Bose–Einstein statistics, and the structure is frozen at every temperature. Anharmonicity, the long free paths of sound waves, any electrons' heat and a film's interfaces are left out.", "known_error": "It usually reads low, and it failed its check on changes. For about 35 chalcogenide glasses and films at room temperature, it gave a median of about 0.75 of the measured value, and 0.6 to 1.15 for eight in ten. Most bulk selenides read about 0.7, as did Ge₂Sb₂Te₅, the best-measured film, while one laboratory's films and two Te-rich glasses mostly read high. It followed the changes among bulk Ge–Ga–Se glasses, but among like tellurides it did worse than assuming none. Other temperatures are unchecked, and many such glasses soften or crystallise below 600 K.", "numerical_tests": "In tests on about ten chalcogenide cells, another k-point moved the value at 300 K by up to 4%, and the recommended 500 eV by about 1% at most. Leaving out the Born charges' forces lowered it by 2 to 6%. VASP's force constants, with our own sum, gave 7% more in one cell. Twice the atoms moved GeSe₂'s by −1 ± 3%.", "cautions": ["Some of these results are doubtful; see the notes after them."], "at_300_k_w_per_m_k": 0.133, "its_standard_error_over_the_cells": 0.002, "by_cell_at_300_k_w_per_m_k": {"1": 0.133, "2": 0.139, "3": 0.13, "4": 0.13, "5": 0.137, "6": 0.128}, "thermal_diffusivity_at_300_k_mm2_per_s": 0.104, "by_temperature_w_per_m_k": {"100 K": 0.123, "150 K": 0.129, "200 K": 0.131, "250 K": 0.132, "300 K": 0.133, "400 K": 0.133, "500 K": 0.134, "600 K": 0.134}, "notes_on_the_results": {"cautions": ["In cells 2 and 3, some interpolated modes away from Γ are imaginary, and are left out.", "Cell 2: It had an imaginary mode of 4.3 cm⁻¹ at Γ, and was pushed along that and relaxed again."]}}, "minimum_thermal_conductivity": {"method": "Cahill and Pohl's formula, for comparison, with the speeds of sound from Voigt's averages of VASP's r²SCAN+rVV10 elastic constants. For those a learned potential proposed how the ions follow a strain.", "known_error": "It reads high. For about 35 chalcogenides, the value at 300 K was a median 1.3 times the measured one, and 1.1 to 2.1 for eight in ten. Such cells' Young's moduli average about 14% under the measured ones, so the speeds are probably a little low.", "longitudinal_and_transverse_speeds_km_per_s": [2.07, 1.09], "at_300_k_w_per_m_k": 0.24, "at_high_temperature_w_per_m_k": 0.24}, "thermodynamics": {"method": "Our harmonic sums over the same r²SCAN+rVV10 modes of our DFT code, at constant volume.", "known_error": "They weren't checked against measurements. They leave out anharmonicity, expansion, the glass transition and the configurational entropy.", "heat_capacity_j_per_g_k": {"100 K": 0.216, "150 K": 0.253, "200 K": 0.271, "250 K": 0.281, "300 K": 0.286, "400 K": 0.292, "500 K": 0.295, "600 K": 0.297}, "vibrational_entropy_at_300_k_j_per_k_and_mole_of_atoms": 43.5, "zero_point_energy_mev_per_atom": 24.9}, "vibrations": {"method": "Our sums over the same harmonic r²SCAN+rVV10 modes and Allen–Feldman diffusivities of our DFT code, with the cells pooled. A participation ratio is 1 where all atoms share a mode's energy equally.", "known_error": "They weren't checked against measurements. In four cells of various glasses, VASP's wavenumbers agreed within about 5 cm⁻¹ (root mean square). So small a cell describes the lowest band poorly, and overstates a localised mode's participation ratio.", "columns": ["per cent of the modes", "their mean diffusivity in mm²/s", "per cent of the conductivity at 300 K", "their mean participation ratio at Γ", "per cent of the infrared intensity at Γ, by the Born charges of cells 1, 3, 5 and 6"], "by_wavenumber_per_cm": {"0 to 20": [3.7, 0.412, 15.3, 0.46, 0.4], "20 to 40": [10.3, 0.257, 26.9, 0.48, 1.9], "40 to 60": [11.8, 0.183, 21.7, 0.47, 2.9], "60 to 80": [10.7, 0.128, 13.7, 0.43, 3.5], "80 to 100": [10.4, 0.097, 10.0, 0.4, 6.0], "100 to 120": [8.4, 0.061, 5.1, 0.31, 5.6], "120 to 140": [6.1, 0.036, 2.2, 0.21, 5.0], "140 to 160": [1.3, 0.012, 0.1, 0.07, 1.8], "160 to 180": [1.9, 0.018, 0.3, 0.05, 8.4], "180 to 200": [5.9, 0.019, 1.0, 0.11, 14.1], "200 to 220": [5.7, 0.018, 1.0, 0.12, 8.8], "220 to 240": [4.8, 0.01, 0.5, 0.07, 6.3], "240 to 260": [6.3, 0.015, 0.9, 0.1, 10.7], "260 to 280": [7.3, 0.013, 0.9, 0.1, 10.8], "280 to 300": [3.8, 0.012, 0.4, 0.07, 9.2], "300 to 320": [1.5, 0.007, 0.1, 0.05, 4.4], "320 to 340": [0.1, 0.001, 0.0, 0.02, 0.3]}}, "dielectric_response": {"method": "Perturbation theory in r²SCAN+rVV10 by our DFT code, on one shifted k-point, with the ions' part from the harmonic modes at Γ. One soft mode can dominate that part in a cell, so these are medians over cells 1, 3, 5 and 6.", "known_error": "These weren't checked against measurements, and defect levels in a quenched cell's gap can inflate them. In 99 chalcogenide cells the electronic constant was a median 6% above that of a method in VASP, and the static one 9%. In cell 1, the program warned that the k-points may be too few for this response.", "electronic_dielectric_constant": 7.74, "static_dielectric_constant": 12.7, "mean_born_charges_e": {"Ge": 2.42, "Sb": 2.69, "Se": -0.66}}, "run_times": ["r²SCAN+rVV10 relaxation, perturbation theory with a field and Allen–Feldman sums in our DFT code, 4 runs (97 to 103 atoms): 1,090 to 1,323 s each on 16 vCPUs (AMD EPYC).", "r²SCAN+rVV10 relaxation, perturbation theory and Allen–Feldman sums in our DFT code, 2 runs (102 to 103 atoms): 2,230 to 2,910 s each on 16 vCPUs (AMD EPYC)."]}